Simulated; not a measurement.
{"formula": "Ti2Be17", "space_group": "R-3m", "property": "orbital make-up of the electronic states", "method": {"name": "r²SCAN, with Löwdin's projections of the states", "program": "our DFT code", "known_error": "In our tests on 61 crystals, our DFT code and VASP agreed within 0.05 eV on a centre and 1 point on a share nine times in ten, but another choice of orbitals often changes a share by 10 to 60% of itself, and typically moves a centre by 0.1 eV, or by 0.3 for an early metal's d and 0.7 for a metal's p."}, "notes": ["Our DFT code projects the states on free atoms' orbitals, made orthogonal by Löwdin's method, and our own script averages over energy, so counts and shares are approximate.", "A shell's centre is the mean energy of the middle 80% of its filled states, over all its element's atoms, and its marks are the means around their 10% and 90% points. Its count includes its share of the bonds, so a formally empty shell has one too.", "Energies are from the Fermi level, and states are counted down to −17 eV. A shell may have gaps between its marks, so its centre is a mean and needn't be a level. Weight in a distant band can pull a mark far out, and the centre too.", "Densities of states are of both spins, and are converged to about 5%, except beside narrow peaks and in dips. Those at the Fermi level are averaged over about 0.1 eV, so beside a steep edge they take in its tail."], "caution": "Some of these results are doubtful; see the notes after them.", "structure": {"cell": {"a": 7.332, "c": 10.73}, "sites": [["Ti", "6c", 0, 0, 0.3362], ["Be", "6c", 0, 0, 0.0988], ["Be", "9d", 0.5, 0, 0.5], ["Be", "18f", 0.2951, 0, 0], ["Be", "18h", 0.1645, 0.8355, 0.4889]], "relaxed_in": "r²SCAN", "starting_structure": "a calculated one from the Materials Project"}, "values": {"filled_shells": {"Ti 3d": {"electrons_per_atom": 2.8, "centre_eV": -1.72, "lower_mark_eV": -4.4, "upper_mark_eV": -0.4}}, "states_at_the_fermi_level_per_eV_per_atom": 0.19, "mean_states_per_eV_per_atom_in_ranges_from_the_fermi_level": {"−1.5 to 0 eV": 0.26, "−0.3 to 0 eV": 0.19, "0 to 0.3 eV": 0.17, "0 to 1.5 eV": 0.25}, "shares_at_the_fermi_level_percent": {"Ti 3d": 42, "the rest": 58}, "states_at_the_fermi_level_per_eV_per_atom_of_its_element": {"Ti 3d": 0.76}}, "ground_state": {"method": "r²SCAN", "program": "our DFT code", "energy_above_hull_meV_per_atom": 0, "magnetic_order": "none"}, "notes_on_the_results": {"notes": ["Within 1.5 eV of the Fermi level the density of states, per eV and atom and averaged over about 0.1 eV, is highest (0.41) at −1.10 eV. Within 1.5 eV of the Fermi level it is lowest (0.15) at +0.30 eV.", "The rest of the states lies in shells that aren't named, such as most elements' outer s, or in no orbital, as between the atoms. At the Fermi level it is so large that the named shells are a poor description. Most metals' empty p shells aren't projected on, so their neighbours' counts and shares take in part of that weight."]}, "run_times": {"this_property": ["Our DFT code, r²SCAN single point with density of states (19 atoms, 7×7×7 k-mesh, 12×12×12 k-mesh for the density of states): 10 s on 16 vCPUs (AMD EPYC)."]}}